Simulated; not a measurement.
{"formula": "Cu3Nb(PO4)4", "space_group": "Pm", "property": "electric field gradients and quadrupole couplings", "method": {"name": "r²SCAN", "program": "dft", "known_error": "In our tests on 74 crystals, none a known magnet or with a U, 83 quadrupole couplings lay typically 10% from the measured ones, but small ones can be far off, and in four salts with nearly degenerate d orbitals Fe's Mössbauer splittings were mostly 1.6 to 3 times too large."}, "notes": ["The gradients are for atoms at rest. Vzz is the tensor's principal value of largest size. A coupling is the size of eQVzz/h, for the isotope's tabulated quadrupole moment Q (Stone, IAEA, INDC(NDS)-0833, 2021). A site's number counts its element's sites in the structure's order.", "The gradients are those of the magnetic state, whose order, uneven filling of the orbitals or slight distortion can give a site a gradient or an asymmetry that the structure's symmetry forbids. Where it makes a site's atoms differ, the largest is given. An NQR line leaves out the hyperfine field of that order, which would split it.", "The remaining notes are on the crystal's structure and ground state.", "Without a U, r²SCAN can turn an insulating oxide or halide with moments into a metal.", "r²SCAN can give a metal moments that are too large, or that the real one lacks, and can choose the wrong order."], "caution": "Some of these results are doubtful; see the notes after them.", "values": {"sites": {"Cu1": {"Vzz_1e21_V_per_m2": -17.2, "asymmetry": 0.42, "Vzz_axis": "at 81° to its shortest bond (to O)", "isotope": "63Cu", "quadrupole_coupling_size_MHz": 91.4, "highest_NQR_line_MHz": 47.0}, "Cu2": {"Vzz_1e21_V_per_m2": -9.43, "asymmetry": 0.72, "Vzz_axis": "at 76° to its shortest bond (to O)", "isotope": "63Cu", "quadrupole_coupling_size_MHz": 50.2, "highest_NQR_line_MHz": 27.2}, "Cu3": {"Vzz_1e21_V_per_m2": -15.9, "asymmetry": 0.24, "Vzz_axis": "at 75° to its shortest bond (to O)", "isotope": "63Cu", "quadrupole_coupling_size_MHz": 84.4, "highest_NQR_line_MHz": 42.6}, "Nb": {"Vzz_1e21_V_per_m2": 16.0, "asymmetry": 0.02, "isotope": "93Nb", "quadrupole_coupling_size_MHz": 124, "highest_NQR_line_MHz": 20.7}, "P1": {"Vzz_1e21_V_per_m2": 0.88, "asymmetry": 0.4}, "P2": {"Vzz_1e21_V_per_m2": -3.83, "asymmetry": 0.32}, "P3": {"Vzz_1e21_V_per_m2": -4.53, "asymmetry": 0.46}, "P4": {"Vzz_1e21_V_per_m2": 6.48, "asymmetry": 0.02}, "O1": {"Vzz_1e21_V_per_m2": 8.85, "asymmetry": 0.74, "isotope": "17O", "quadrupole_coupling_size_MHz": 5.48, "highest_NQR_line_MHz": 1.51}, "O2": {"Vzz_1e21_V_per_m2": -10.4, "asymmetry": 0.91, "isotope": "17O", "quadrupole_coupling_size_MHz": 6.41, "highest_NQR_line_MHz": 1.72}, "O3": {"Vzz_1e21_V_per_m2": 10.1, "asymmetry": 0.68, "isotope": "17O", "quadrupole_coupling_size_MHz": 6.23, "highest_NQR_line_MHz": 1.74}, "O4": {"Vzz_1e21_V_per_m2": 9.89, "asymmetry": 0.64, "isotope": "17O", "quadrupole_coupling_size_MHz": 6.12, "highest_NQR_line_MHz": 1.72}, "O5": {"Vzz_1e21_V_per_m2": 9.3, "asymmetry": 0.38, "isotope": "17O", "quadrupole_coupling_size_MHz": 5.76, "highest_NQR_line_MHz": 1.68}, "O6": {"Vzz_1e21_V_per_m2": 9.44, "asymmetry": 0.25, "isotope": "17O", "quadrupole_coupling_size_MHz": 5.84, "highest_NQR_line_MHz": 1.73}, "O7": {"Vzz_1e21_V_per_m2": -9.31, "asymmetry": 0.89, "isotope": "17O", "quadrupole_coupling_size_MHz": 5.77, "highest_NQR_line_MHz": 1.55}, "O8": {"Vzz_1e21_V_per_m2": 7.35, "asymmetry": 0.4, "isotope": "17O", "quadrupole_coupling_size_MHz": 4.55, "highest_NQR_line_MHz": 1.32}, "O9": {"Vzz_1e21_V_per_m2": 10.0, "asymmetry": 0.63, "isotope": "17O", "quadrupole_coupling_size_MHz": 6.19, "highest_NQR_line_MHz": 1.74}, "O10": {"Vzz_1e21_V_per_m2": -7.39, "asymmetry": 0.76, "isotope": "17O", "quadrupole_coupling_size_MHz": 4.57, "highest_NQR_line_MHz": 1.26}, "O11": {"Vzz_1e21_V_per_m2": 10.3, "asymmetry": 0.79, "isotope": "17O", "quadrupole_coupling_size_MHz": 6.37, "highest_NQR_line_MHz": 1.75}, "O12": {"Vzz_1e21_V_per_m2": 9.26, "asymmetry": 0.39, "isotope": "17O", "quadrupole_coupling_size_MHz": 5.73, "highest_NQR_line_MHz": 1.67}}}, "structure": {"cell": {"a": 5.089, "b": 6.046, "c": 9.878, "beta": 90.67}, "sites": [["Cu", "1a", 0, 0, 0], ["Cu", "1a", 0.2508, 0, 0.5017], ["Cu", "1b", 0.5049, 0.5, 0.8887], ["Nb", "1b", 0.8433, 0.5, 0.4101], ["P", "1a", 0.4479, 0, 0.8051], ["P", "1a", 0.8252, 0, 0.2937], ["P", "1b", 0.277, 0.5, 0.5952], ["P", "1b", 0.9589, 0.5, 0.0773], ["O", "1a", 0.1175, 0, 0.3247], ["O", "1a", 0.1502, 0, 0.8312], ["O", "1a", 0.4739, 0, 0.6493], ["O", "1a", 0.7639, 0, 0.1445], ["O", "1b", 0.2556, 0.5, 0.7445], ["O", "1b", 0.5606, 0.5, 0.5458], ["O", "1b", 0.6631, 0.5, 0.0623], ["O", "1b", 1.0028, 0.5, 0.2415], ["O", "2c", 0.1028, 0.2989, 0.0243], ["O", "2c", 0.115, 0.3109, 0.5226], ["O", "2c", 0.5926, 0.1991, 0.8673], ["O", "2c", 0.6933, 0.2065, 0.3639]], "relaxed_in": "r²SCAN", "starting_structure": "a calculated one from the Alexandria database"}, "ground_state": {"method": "r²SCAN", "program": "dft", "energy_above_hull_meV_per_atom": 87, "magnetic_order": "ferrimagnetic", "kind_of_order_is_decided_in_this_method": false}, "notes_on_the_results": {"notes": ["By Löwdin's projections, Cu1's d orbitals hold 9.16 electrons, and dxy + dx²−y² − (dxz + dyz)/2 − dz² is −0.70, with z along the axis of Vzz; Cu2's d orbitals hold 9.27 electrons, and dxy + dx²−y² − (dxz + dyz)/2 − dz² is −0.56, with z along the axis of Vzz; Cu3's d orbitals hold 9.18 electrons, and dxy + dx²−y² − (dxz + dyz)/2 − dz² is −0.69, with z along the axis of Vzz. These counts move charge from anions to cations, so they compare only between sites with like neighbours, and to about 0.03 electron. A positive imbalance makes Vzz more positive, but uneven p orbitals, which aren't counted, often outweigh it.", "At Nb, P1, P2, P3, P4, O1, O2, O3, O4, O5, O6, O7, O8, O9, O10, O11 and O12, a coarser mesh of k-points may change the gradient by up to a quarter, or by 0.04 × 10²¹ V/m² where it is small.", "Where the asymmetry is near 1, Vzz's sign and axis say little.", "The remaining notes are on the crystal's structure and ground state.", "The magnetic order is undecided, since the lowest states are too close to rank with confidence."]}, "run_times": {"this_property": ["r²SCAN single point with electric field gradients, 2 runs (24 atoms, spin-polarised): 2.3 min (288 k-points) and 5.3 min (630 k-points) on 16 vCPUs (AMD EPYC).", "r²SCAN single point (24 atoms, 288 k-points, spin-polarised): 2.8 min on 16 vCPUs (AMD EPYC).", "Together these used 2.8 vCPU-hours."]}}